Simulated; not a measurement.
{"formula": "Nb3Si", "space_group": "Pm-3n", "property": "pair of antisites", "of": {"defect": "Nb and Si on each other's sites", "charge": 0}, "method": {"name": "r²SCAN supercell, relaxed in a fixed cell", "program": "dft", "known_error": "It wasn't checked against measurement; in our tests larger cells changed it by up to 0.52 eV, and may change it by more where the two atoms aren't neighbours or leave their sites."}, "notes": ["Two nearby atoms of unlike elements, from among Nb and Si, were exchanged in a supercell of 64 atoms that repeats every 10.2 Å, and all atoms were relaxed in the fixed cell.", "The remaining notes are on the crystal's structure and ground state.", "A real form can lie above another if it is made at high pressure or temperature. DFT can also misrank two forms, as r²SCAN puts rutile above anatase, and hcp Co above bcc."], "caution": "The crystal's structure or ground state is in some doubt; see the notes after the results.", "values": {"energy_to_exchange_two_nearby_atoms_eV": 0.96}, "structure": {"cell": {"a": 5.098}, "sites": [["Nb", "6c", 0.25, 0, 0.5], ["Si", "2a", 0, 0, 0]], "relaxed_in": "r²SCAN", "starting_structure": "a calculated one from the Materials Project"}, "ground_state": {"method": "r²SCAN", "program": "dft", "energy_above_hull_meV_per_atom": 84, "magnetic_order": "none"}, "notes_on_the_results": {"notes": ["The pair is Nb–Si (2.85 Å), whose exchange takes 0.96 eV.", "The mean distance to the atoms that were nearest to each site goes from 2.75 to 2.81 Å with Si on Nb's site (3 Nb and 3 Si, which end at 2.54 to 3.10 Å) and from 2.85 to 2.87 Å with Nb on Si's site (1 Si and 11 Nb, which end at 2.73 to 2.91 Å). Those atoms are each site's nearest before the swap, and needn't be so afterwards.", "A learned potential (PET-OMat) gave DFT its first guess, and found no other low minimum by pushing the atoms around this pair, leaving aside any in which it goes back.", "The remaining notes are on the crystal's structure and ground state.", "Another structure of this formula, a measured one (COD 2106741) in space group P4_2/n, lies 74 meV per atom below the crystal."]}, "run_times": {"this_property": ["The learned potential PET-OMat, relaxations of a supercell with an antisite pair (64 atoms, 1 defect position): 22 s on 16 vCPUs (AMD EPYC).", "r²SCAN relaxation in a fixed cell, 2 runs (64 atoms, 3×3×3 k-mesh): 69 s (4 steps) and 74 s (5 steps) on 16 vCPUs (AMD EPYC).", "r²SCAN single point, 3 runs (64 atoms): from 2.1 min (3×3×3 k-mesh, spin-polarised) to 2.8 min (128 k-points) on 16 vCPUs (AMD EPYC), summing to 7.0 min.", "r²SCAN single point, 2 runs (8 atoms): 6 s (6×6×6 k-mesh) and 10 s (1,024 k-points) on 4 vCPUs (AMD EPYC).", "Together these used 2.6 vCPU-hours.", "Its runs, timed or not, include those on the perfect crystal."]}}